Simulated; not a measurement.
{"material": "amorphous Hf₀.₇B₀.₃O₁.₅₉N₀.₁₈ on GaN", "family": "amorphous insulators on GaN and silicon carbide", "design": {"channel": "GaN", "host": "Hf", "guest": "B", "share": 0.3, "nitrogen": 0.1}, "what": "one periodic stack of amorphous Hf₀.₇B₀.₃O₁.₅₉N₀.₁₈ and GaN(0001), with two interfaces", "formula": "Ga120Hf28B12H18N128O71", "method": "Quenched from the melt with the learned potential PET-MAD, and partly relaxed in r²SCAN with the channel's inner planes held. The barriers use this stack's line-up, HSE06 edges for the channel, and dielectric-dependent PBE0 edges for the vibrating glass. The channel is two mirrored halves, whose backs are capped with hydrogen and face each other across a gap.", "check_against_measurements": {"summary": "Barriers for holes were compared with 18 photoemission values from three groups, mostly of simple oxides on GaN. A change of insulator within one group's values was 0.63 eV off, against 1.03 eV for predicting no change, but among the metal oxides alone it was hardly better than predicting no change. Barriers for electrons failed the same check (1.6 eV off, no better than no change), and oxynitrides, the interface's own dipole and the other properties are unchecked.", "properties": {"barrier for holes": {"bar": "missed, with an error in a change of 0.63 eV, where 0.5 was allowed and predicting no change gives 1.03", "least_change_taken_as_resolved": "0.65 eV"}}, "failed": {"barrier for electrons": "an error in a change of 1.63 eV, against a bar of 0.50 and 1.60 for predicting no change"}}, "known_limit": "Against 12 measured cases on GaN and SiC, ten of this method's conduction edges were within about 0.8 eV, as often high as low. MgO's was about 3 eV too low, and that of an oxide of Al and Ti 1.5 eV too high. So a change in the barrier for electrons between insulators was no better than predicting none.", "caveats": ["By our own rule, a cell is partly crystallised if its cations' strongest Bragg peak is over half a perfect crystal's. Glassy ones have 0.15 to 0.4 of it, and some lie between.", "The hybrid's gaps of these glasses can miss those of real films by about 2 eV either way. Silica's is 9.9 eV against a measured 8.9 (Afanas'ev and Stesmans, 2000), and MgO's barriers on GaN are 2.3 eV for holes and 0.1 for electrons, against a measured 1.2 and 2.8 (Supardan and colleagues, 2019)."], "against_photoemission": "This very pair wasn't compared. In the check's HfO₂ on GaN, the barrier for holes is 0.31 eV above the median of 2 series of measurements (whose values span 1.3 eV). Nitrogen moves the valence edge, and this design may miss by another amount.", "quench_ps": 13.8, "partly_crystallised": false, "strongest_bragg_peak_of_the_cations": 0.156, "barriers_ev": {"electrons": 2.013, "holes": 0.542}, "r2scan_gap_at_one_k_point_ev": 2.266, "largest_force_left_ev_angstrom": 0.106, "structure_from_learned_potential": {"lattice_angstrom": [[9.567, 5.524, 0.0], [-9.567, 5.524, 0.0], [0.0, 0.0, 44.86]], "sites_fractional": [["Ga", 0.9975, 0.5088, 0.6244], ["Ga", 0.1685, 0.8394, 0.625], ["Ga", 0.0031, 0.0045, 0.6253], ["Ga", 0.1616, 0.3356, 0.6273], ["Ga", 0.3312, 0.6687, 0.6262], ["Ga", 0.3269, 0.1636, 0.6226], ["Ga", 0.4969, 0.5026, 0.6245], ["Ga", 0.6624, 0.8358, 0.626], ["Ga", 0.4986, 0.0008, 0.6256], ["Ga", 0.6653, 0.3343, 0.6212], ["Ga", 0.8311, 0.6733, 0.626], ["Ga", 0.8303, 0.1685, 0.6222], ["N", 0.1677, 0.6715, 0.6113], ["N", 0.3353, 1.0, 0.6095], ["N", 0.1624, 0.1734, 0.6105], ["N", 0.3271, 0.501, 0.6116], ["N", 0.497, 0.8324, 0.6114], ["N", 0.4966, 0.3339, 0.6113], ["N", 0.6647, 0.6708, 0.6113], ["N", 0.8309, 0.001, 0.6114], ["N", 0.6629, 0.1657, 0.6097], ["N", 0.8306, 0.5068, 0.6103], ["N", 0.0003, 0.8357, 0.6114], ["N", 0.9981, 0.3397, 0.6117], ["Ga", 0.1676, 0.6677, 0.5676], ["Ga", 0.3338, 0.9993, 0.5669], ["Ga", 0.1654, 0.1679, 0.5673], ["Ga", 0.3318, 0.5, 0.5679], ["Ga", 0.4995, 0.8328, 0.5678], ["Ga", 0.499, 0.3335, 0.5671], ["Ga", 0.6669, 0.6676, 0.5677], ["Ga", 0.8328, 0.9994, 0.5675], ["Ga", 0.6654, 0.1654, 0.5666], ["Ga", 0.8338, 0.5018, 0.567], ["Ga", 0.0003, 0.8334, 0.5677], ["Ga", 0.001, 0.3348, 0.5677], ["N", 0.0, 0.5, 0.5533], ["N", 0.1667, 0.8333, 0.5533], ["N", 0.0, 0.0, 0.5533], ["N", 0.1667, 0.3333, 0.5533], ["N", 0.3333, 0.6667, 0.5533], ["N", 0.3333, 0.1667, 0.5533], ["N", 0.5, 0.5, 0.5533], ["N", 0.6667, 0.8333, 0.5533], ["N", 0.5, 0.0, 0.5533], ["N", 0.6667, 0.3333, 0.5533], ["N", 0.8333, 0.6667, 0.5533], ["N", 0.8333, 0.1667, 0.5533], ["Ga", 0.0, 0.5, 0.5097], ["Ga", 0.1667, 0.8333, 0.5097], ["Ga", 0.0, 0.0, 0.5097], ["Ga", 0.1667, 0.3333, 0.5097], ["Ga", 0.3333, 0.6667, 0.5097], ["Ga", 0.3333, 0.1667, 0.5097], ["Ga", 0.5, 0.5, 0.5097], ["Ga", 0.6667, 0.8333, 0.5097], ["Ga", 0.5, 0.0, 0.5097], ["Ga", 0.6667, 0.3333, 0.5097], ["Ga", 0.8333, 0.6667, 0.5097], ["Ga", 0.8333, 0.1667, 0.5097], ["N", 0.1667, 0.6667, 0.4954], ["N", 0.3333, 1.0, 0.4954], ["N", 0.1667, 0.1667, 0.4954], ["N", 0.3333, 0.5, 0.4954], ["N", 0.5, 0.8333, 0.4954], ["N", 0.5, 0.3333, 0.4954], ["N", 0.6667, 0.6667, 0.4954], ["N", 0.8333, 1.0, 0.4954], ["N", 0.6667, 0.1667, 0.4954], ["N", 0.8333, 0.5, 0.4954], ["N", 0.0, 0.8333, 0.4954], ["N", 1.0, 0.3333, 0.4954], ["Ga", 0.1667, 0.6667, 0.4518], ["Ga", 0.3333, 1.0, 0.4518], ["Ga", 0.1667, 0.1667, 0.4518], ["Ga", 0.3333, 0.5, 0.4518], ["Ga", 0.5, 0.8333, 0.4518], ["Ga", 0.5, 0.3333, 0.4518], ["Ga", 0.6667, 0.6667, 0.4518], ["Ga", 0.8333, 1.0, 0.4518], ["Ga", 0.6667, 0.1667, 0.4518], ["Ga", 0.8333, 0.5, 0.4518], ["Ga", 0.0, 0.8333, 0.4518], ["Ga", 1.0, 0.3333, 0.4518], ["N", 0.0, 0.5, 0.4375], ["N", 0.1667, 0.8333, 0.4375], ["N", 0.0, 0.0, 0.4375], ["N", 0.1667, 0.3333, 0.4375], ["N", 0.3333, 0.6667, 0.4375], ["N", 0.3333, 0.1667, 0.4375], ["N", 0.5, 0.5, 0.4375], ["N", 0.6667, 0.8333, 0.4375], ["N", 0.5, 0.0, 0.4375], ["N", 0.6667, 0.3333, 0.4375], ["N", 0.8333, 0.6667, 0.4375], ["N", 0.8333, 0.1667, 0.4375], ["Ga", 0.0, 0.5, 0.3939], ["Ga", 0.1667, 0.8333, 0.3939], ["Ga", 0.0, 0.0, 0.3939], ["Ga", 0.1667, 0.3333, 0.3939], ["Ga", 0.3333, 0.6667, 0.3939], ["Ga", 0.3333, 0.1667, 0.3939], ["Ga", 0.5, 0.5, 0.3939], ["Ga", 0.6667, 0.8333, 0.3939], ["Ga", 0.5, 0.0, 0.3939], ["Ga", 0.6667, 0.3333, 0.3939], ["Ga", 0.8333, 0.6667, 0.3939], ["Ga", 0.8333, 0.1667, 0.3939], ["N", 0.1667, 0.6667, 0.3796], ["N", 0.3333, 1.0, 0.3796], ["N", 0.1667, 0.1667, 0.3796], ["N", 0.3333, 0.5, 0.3796], ["N", 0.5, 0.8333, 0.3796], ["N", 0.5, 0.3333, 0.3796], ["N", 0.6667, 0.6667, 0.3796], ["N", 0.8333, 1.0, 0.3796], ["N", 0.6667, 0.1667, 0.3796], ["N", 0.8333, 0.5, 0.3796], ["N", 0.0, 0.8333, 0.3796], ["N", 1.0, 0.3333, 0.3796], ["H", 0.3333, 1.0, 0.3569], ["H", 0.1667, 0.1667, 0.3569], ["H", 0.3333, 0.5, 0.3569], ["H", 0.5, 0.8333, 0.3569], ["H", 0.6667, 0.6667, 0.3569], ["H", 0.6667, 0.1667, 0.3569], ["H", 0.8333, 0.5, 0.3569], ["H", 0.0, 0.8333, 0.3569], ["H", 1.0, 0.3333, 0.3569], ["Ga", 0.9976, 0.4973, 0.0006], ["Ga", 0.1632, 0.8332, 0.9982], ["Ga", 0.0022, 0.0026, 0.0008], ["Ga", 0.1702, 0.3345, 0.9984], ["Ga", 0.3372, 0.6726, 0.0025], ["Ga", 0.3307, 0.1647, 0.0026], ["Ga", 0.5009, 0.5, 0.9989], ["Ga", 0.664, 0.8348, 1.0], ["Ga", 0.4991, 0.0019, 0.004], ["Ga", 0.6688, 0.3385, 0.9997], ["Ga", 0.8335, 0.6704, 0.9997], ["Ga", 0.8354, 0.1662, 0.999], ["N", 0.1655, 0.6662, 0.0134], ["N", 0.3282, 0.9945, 0.0154], ["N", 0.1666, 0.1698, 0.0151], ["N", 0.335, 0.5027, 0.013], ["N", 0.5005, 0.8357, 0.0169], ["N", 0.5003, 0.3351, 0.0147], ["N", 0.6648, 0.6678, 0.0136], ["N", 0.8322, 0.9996, 0.0138], ["N", 0.6699, 0.1702, 0.0141], ["N", 0.8353, 0.5041, 0.0143], ["N", 0.0001, 0.8347, 0.0142], ["N", 0.0029, 0.3333, 0.0138], ["Ga", 0.1662, 0.667, 0.0576], ["Ga", 0.3318, 0.9984, 0.0585], ["Ga", 0.1664, 0.1673, 0.0582], ["Ga", 0.3336, 0.4996, 0.0575], ["Ga", 0.5006, 0.8334, 0.0593], ["Ga", 0.5005, 0.3341, 0.0579], ["Ga", 0.6663, 0.6667, 0.0574], ["Ga", 0.833, 0.0, 0.0576], ["Ga", 0.6682, 0.168, 0.0579], ["Ga", 0.8336, 0.5008, 0.0578], ["Ga", 0.0003, 0.8334, 0.0577], ["Ga", 0.0008, 0.3332, 0.0575], ["N", 0.0, 0.5, 0.0722], ["N", 0.1667, 0.8333, 0.0722], ["N", 0.0, 0.0, 0.0722], ["N", 0.1667, 0.3333, 0.0722], ["N", 0.3333, 0.6667, 0.0722], ["N", 0.3333, 0.1667, 0.0722], ["N", 0.5, 0.5, 0.0722], ["N", 0.6667, 0.8333, 0.0722], ["N", 0.5, 0.0, 0.0722], ["N", 0.6667, 0.3333, 0.0722], ["N", 0.8333, 0.6667, 0.0722], ["N", 0.8333, 0.1667, 0.0722], ["Ga", 0.0, 0.5, 0.1158], ["Ga", 0.1667, 0.8333, 0.1158], ["Ga", 0.0, 0.0, 0.1158], ["Ga", 0.1667, 0.3333, 0.1158], ["Ga", 0.3333, 0.6667, 0.1158], ["Ga", 0.3333, 0.1667, 0.1158], ["Ga", 0.5, 0.5, 0.1158], ["Ga", 0.6667, 0.8333, 0.1158], ["Ga", 0.5, 0.0, 0.1158], ["Ga", 0.6667, 0.3333, 0.1158], ["Ga", 0.8333, 0.6667, 0.1158], ["Ga", 0.8333, 0.1667, 0.1158], ["N", 0.1667, 0.6667, 0.1301], ["N", 0.3333, 1.0, 0.1301], ["N", 0.1667, 0.1667, 0.1301], ["N", 0.3333, 0.5, 0.1301], ["N", 0.5, 0.8333, 0.1301], ["N", 0.5, 0.3333, 0.1301], ["N", 0.6667, 0.6667, 0.1301], ["N", 0.8333, 1.0, 0.1301], ["N", 0.6667, 0.1667, 0.1301], ["N", 0.8333, 0.5, 0.1301], ["N", 0.0, 0.8333, 0.1301], ["N", 1.0, 0.3333, 0.1301], ["Ga", 0.1667, 0.6667, 0.1737], ["Ga", 0.3333, 1.0, 0.1737], ["Ga", 0.1667, 0.1667, 0.1737], ["Ga", 0.3333, 0.5, 0.1737], ["Ga", 0.5, 0.8333, 0.1737], ["Ga", 0.5, 0.3333, 0.1737], ["Ga", 0.6667, 0.6667, 0.1737], ["Ga", 0.8333, 1.0, 0.1737], ["Ga", 0.6667, 0.1667, 0.1737], ["Ga", 0.8333, 0.5, 0.1737], ["Ga", 0.0, 0.8333, 0.1737], ["Ga", 1.0, 0.3333, 0.1737], ["N", 0.0, 0.5, 0.188], ["N", 0.1667, 0.8333, 0.188], ["N", 0.0, 0.0, 0.188], ["N", 0.1667, 0.3333, 0.188], ["N", 0.3333, 0.6667, 0.188], ["N", 0.3333, 0.1667, 0.188], ["N", 0.5, 0.5, 0.188], ["N", 0.6667, 0.8333, 0.188], ["N", 0.5, 0.0, 0.188], ["N", 0.6667, 0.3333, 0.188], ["N", 0.8333, 0.6667, 0.188], ["N", 0.8333, 0.1667, 0.188], ["Ga", 0.0, 0.5, 0.2316], ["Ga", 0.1667, 0.8333, 0.2316], ["Ga", 0.0, 0.0, 0.2316], ["Ga", 0.1667, 0.3333, 0.2316], ["Ga", 0.3333, 0.6667, 0.2316], ["Ga", 0.3333, 0.1667, 0.2316], ["Ga", 0.5, 0.5, 0.2316], ["Ga", 0.6667, 0.8333, 0.2316], ["Ga", 0.5, 0.0, 0.2316], ["Ga", 0.6667, 0.3333, 0.2316], ["Ga", 0.8333, 0.6667, 0.2316], ["Ga", 0.8333, 0.1667, 0.2316], ["N", 0.1667, 0.6667, 0.2458], ["N", 0.3333, 1.0, 0.2458], ["N", 0.1667, 0.1667, 0.2458], ["N", 0.3333, 0.5, 0.2458], ["N", 0.5, 0.8333, 0.2458], ["N", 0.5, 0.3333, 0.2458], ["N", 0.6667, 0.6667, 0.2458], ["N", 0.8333, 1.0, 0.2458], ["N", 0.6667, 0.1667, 0.2458], ["N", 0.8333, 0.5, 0.2458], ["N", 0.0, 0.8333, 0.2458], ["N", 1.0, 0.3333, 0.2458], ["H", 0.3333, 1.0, 0.2686], ["H", 0.1667, 0.1667, 0.2686], ["H", 0.3333, 0.5, 0.2686], ["H", 0.5, 0.8333, 0.2686], ["H", 0.6667, 0.6667, 0.2686], ["H", 0.6667, 0.1667, 0.2686], ["H", 0.8333, 0.5, 0.2686], ["H", 0.0, 0.8333, 0.2686], ["H", 1.0, 0.3333, 0.2686], ["O", 0.1568, 0.4964, 0.7163], ["O", 0.5066, 0.9886, 0.666], ["O", 0.6447, 0.2437, 0.7668], ["Hf", 0.5035, 0.3027, 0.7457], ["O", 0.9298, 0.4319, 0.8595], ["Hf", 0.7456, 0.9058, 0.825], ["O", 0.9226, 0.9915, 0.908], ["O", 0.5436, 0.9072, 0.8952], ["B", 0.6189, 0.6465, 0.8728], ["O", 0.6055, 0.9568, 0.7313], ["O", 0.7683, 0.435, 0.9049], ["O", 0.6605, 0.1473, 0.9134], ["B", 0.6179, 0.8927, 0.8721], ["O", 0.8683, 0.187, 0.9579], ["B", 0.2557, 0.9966, 0.6767], ["O", 0.4698, 0.6652, 0.7199], ["B", 0.3917, 0.4266, 0.7922], ["O", 0.4985, 0.9816, 0.9615], ["Hf", 0.2502, 0.6944, 0.8044], ["O", 0.6804, 0.5904, 0.8522], ["Hf", 0.0647, 0.882, 0.8272], ["O", 0.814, 0.5481, 0.7663], ["N", 0.5257, 0.4627, 0.7772], ["O", 0.4758, 0.5031, 0.6643], ["O", 0.8106, 0.6759, 0.668], ["O", 0.1263, 0.7947, 0.9571], ["O", 0.4214, 0.0299, 0.9049], ["Hf", 0.4981, 0.8566, 0.6957], ["O", 0.314, 0.8268, 0.7181], ["O", 0.3613, 0.7309, 0.9602], ["N", 0.6357, 0.7773, 0.8636], ["O", 0.1879, 0.8521, 0.6676], ["O", 0.323, 0.67, 0.6698], ["O", 0.0047, 0.7484, 0.8571], ["Hf", 0.9798, 0.2656, 0.7013], ["B", 0.4877, 0.1149, 0.834], ["Hf", 0.9734, 0.861, 0.9274], ["O", 0.313, 0.037, 0.7037], ["O", 0.8205, 0.6811, 0.9587], ["O", 0.8787, 0.0568, 0.7143], ["B", 0.7799, 0.2828, 0.6745], ["O", 0.0106, 0.0111, 0.9601], ["Hf", 0.1352, 0.2082, 0.8275], ["O", 0.2653, 0.5359, 0.9115], ["O", 0.5032, 0.0511, 0.8125], ["O", 0.2598, 0.0961, 0.659], ["Hf", 0.7138, 0.5741, 0.8042], ["Hf", 0.1335, 0.4176, 0.7606], ["O", 0.3376, 0.1374, 0.9632], ["B", 0.1474, 0.0157, 0.7537], ["Hf", 0.8112, 0.5242, 0.6931], ["Hf", 0.1283, 0.4873, 0.8765], ["O", 0.0817, 0.5485, 0.7804], ["N", 0.3283, 0.5137, 0.7831], ["B", 0.5464, 0.0293, 0.9024], ["B", 0.497, 0.8534, 0.9588], ["O", 0.5035, 0.495, 0.9568], ["N", 0.3697, 0.3586, 0.7218], ["Hf", 0.6825, 0.5285, 0.931], ["Hf", 0.8405, 0.3843, 0.7775], ["O", 0.1186, 0.2441, 0.7307], ["Hf", 0.9531, 0.7545, 0.7536], ["Hf", 0.5597, 0.0219, 0.7691], ["O", 0.148, 0.3442, 0.6698], ["Hf", 0.3445, 0.4896, 0.6931], ["Hf", 0.1627, 0.6527, 0.9382], ["Hf", 0.3492, 0.4165, 0.9246], ["N", 0.161, 0.903, 0.7443], ["O", 0.0705, 0.6163, 0.9003], ["O", 0.0163, 0.9854, 0.7636], ["O", 0.2052, 0.2325, 0.9044], ["O", 0.1932, 0.3291, 0.957], ["O", 0.0735, 0.2412, 0.7874], ["O", 0.652, 0.8383, 0.669], ["O", 0.7415, 0.0136, 0.7863], ["O", 0.003, 0.4905, 0.9581], ["O", 0.44, 0.8014, 0.7811], ["B", 0.8608, 0.3855, 0.8329], ["O", 0.8411, 0.3434, 0.7009], ["O", 0.2374, 0.6264, 0.844], ["O", 0.132, 0.3342, 0.8548], ["O", 0.1986, 0.8381, 0.8079], ["O", 0.7061, 0.3386, 0.662], ["O", 0.6442, 0.4189, 0.7173], ["O", 0.8309, 0.6883, 0.9036], ["O", 0.6548, 0.7335, 0.797], ["O", 0.6125, 0.8423, 0.9608], ["O", 0.4561, 0.2933, 0.9132], ["O", 0.6785, 0.0025, 0.8517], ["Hf", 0.8234, 0.87, 0.691], ["O", 0.5526, 0.5642, 0.8982], ["Hf", 0.017, 0.1671, 0.9301], ["Hf", 0.8501, 0.5679, 0.8697], ["N", 0.6776, 0.3466, 0.9576], ["O", 0.8267, 0.1961, 0.664], ["O", 0.8158, 0.7636, 0.7277], ["O", 0.3312, 0.3202, 0.8116], ["O", 0.4673, 0.1745, 0.8555], ["Hf", 0.8337, 0.3224, 0.931], ["B", 0.2466, 0.2525, 0.7334], ["B", 0.3017, 0.9524, 0.729], ["O", 0.9049, 0.7586, 0.7987], ["O", 0.9837, 0.6386, 0.7187], ["O", 0.197, 0.0766, 0.8467], ["O", 0.2553, 0.1565, 0.7526], ["N", 0.9232, 0.2879, 0.749], ["N", 0.7879, 0.4558, 0.8231], ["Hf", 0.1538, 0.6676, 0.6945], ["O", 0.9977, 0.5525, 0.6648], ["O", 0.9527, 0.0017, 0.8261], ["Hf", 0.9127, 0.1013, 0.7606], ["O", 0.9738, 0.9815, 0.6651], ["Hf", 0.4994, 0.1739, 0.941], ["Hf", 0.5056, 0.6663, 0.7646], ["Hf", 0.2963, 0.119, 0.8877], ["O", 0.9852, 0.3134, 0.9076], ["O", 0.874, 0.2974, 0.8139], ["O", 0.4181, 0.0488, 0.748], ["O", 0.1502, 0.95, 0.9054]]}, "structure_after_r2scan": {"lattice_angstrom": [[9.567, 5.524, 0.0], [-9.567, 5.524, 0.0], [0.0, 0.0, 44.86]], "sites_fractional": [["Ga", 0.9983, 0.5076, 0.6247], ["Ga", 0.1693, 0.838, 0.6256], ["Ga", 0.0026, 0.0017, 0.6253], ["Ga", 0.1625, 0.3339, 0.6275], ["Ga", 0.3322, 0.6669, 0.6264], ["Ga", 0.328, 0.1616, 0.6234], ["Ga", 0.4976, 0.5004, 0.6248], ["Ga", 0.6632, 0.8337, 0.6262], ["Ga", 0.4993, 0.9989, 0.626], ["Ga", 0.6658, 0.3331, 0.6221], ["Ga", 0.8317, 0.6704, 0.6258], ["Ga", 0.8308, 0.1679, 0.6227], ["N", 0.1688, 0.6706, 0.6114], ["N", 0.3357, 0.9983, 0.6097], ["N", 0.1635, 0.1709, 0.6109], ["N", 0.3281, 0.4994, 0.6117], ["N", 0.4981, 0.8309, 0.6114], ["N", 0.4971, 0.3319, 0.6114], ["N", 0.665, 0.6689, 0.6113], ["N", 0.8314, 0.0003, 0.6116], ["N", 0.6635, 0.1649, 0.6099], ["N", 0.831, 0.5045, 0.6102], ["N", 0.0011, 0.8338, 0.6113], ["N", 0.9989, 0.3384, 0.6117], ["Ga", 0.1678, 0.6679, 0.5679], ["Ga", 0.3339, 0.9991, 0.5672], ["Ga", 0.1657, 0.1678, 0.5676], ["Ga", 0.3318, 0.4999, 0.5681], ["Ga", 0.4996, 0.8328, 0.568], ["Ga", 0.4992, 0.3332, 0.5675], ["Ga", 0.6668, 0.6674, 0.5678], ["Ga", 0.8328, 0.9993, 0.5678], ["Ga", 0.6654, 0.1655, 0.5669], ["Ga", 0.8338, 0.5016, 0.5671], ["Ga", 0.0005, 0.8331, 0.5678], ["Ga", 0.0011, 0.3347, 0.5679], ["N", 0.0, 0.5, 0.5533], ["N", 0.1667, 0.8333, 0.5533], ["N", 0.0, 0.0, 0.5533], ["N", 0.1667, 0.3333, 0.5533], ["N", 0.3333, 0.6667, 0.5533], ["N", 0.3333, 0.1667, 0.5533], ["N", 0.5, 0.5, 0.5533], ["N", 0.6667, 0.8333, 0.5533], ["N", 0.5, 0.0, 0.5533], ["N", 0.6667, 0.3333, 0.5533], ["N", 0.8333, 0.6667, 0.5533], ["N", 0.8333, 0.1667, 0.5533], ["Ga", 0.0, 0.5, 0.5097], ["Ga", 0.1667, 0.8333, 0.5097], ["Ga", 0.0, 0.0, 0.5097], ["Ga", 0.1667, 0.3333, 0.5097], ["Ga", 0.3333, 0.6667, 0.5097], ["Ga", 0.3333, 0.1667, 0.5097], ["Ga", 0.5, 0.5, 0.5097], ["Ga", 0.6667, 0.8333, 0.5097], ["Ga", 0.5, 0.0, 0.5097], ["Ga", 0.6667, 0.3333, 0.5097], ["Ga", 0.8333, 0.6667, 0.5097], ["Ga", 0.8333, 0.1667, 0.5097], ["N", 0.1667, 0.6667, 0.4954], ["N", 0.3333, 1.0, 0.4954], ["N", 0.1667, 0.1667, 0.4954], ["N", 0.3333, 0.5, 0.4954], ["N", 0.5, 0.8333, 0.4954], ["N", 0.5, 0.3333, 0.4954], ["N", 0.6667, 0.6667, 0.4954], ["N", 0.8333, 1.0, 0.4954], ["N", 0.6667, 0.1667, 0.4954], ["N", 0.8333, 0.5, 0.4954], ["N", 0.0, 0.8333, 0.4954], ["N", 1.0, 0.3333, 0.4954], ["Ga", 0.1667, 0.6667, 0.4518], ["Ga", 0.3333, 1.0, 0.4518], ["Ga", 0.1667, 0.1667, 0.4518], ["Ga", 0.3333, 0.5, 0.4518], ["Ga", 0.5, 0.8333, 0.4518], ["Ga", 0.5, 0.3333, 0.4518], ["Ga", 0.6667, 0.6667, 0.4518], ["Ga", 0.8333, 1.0, 0.4518], ["Ga", 0.6667, 0.1667, 0.4518], ["Ga", 0.8333, 0.5, 0.4518], ["Ga", 0.0, 0.8333, 0.4518], ["Ga", 1.0, 0.3333, 0.4518], ["N", 0.0, 0.5, 0.4375], ["N", 0.1667, 0.8333, 0.4375], ["N", 0.0, 0.0, 0.4375], ["N", 0.1667, 0.3333, 0.4375], ["N", 0.3333, 0.6667, 0.4375], ["N", 0.3333, 0.1667, 0.4375], ["N", 0.5, 0.5, 0.4375], ["N", 0.6667, 0.8333, 0.4375], ["N", 0.5, 0.0, 0.4375], ["N", 0.6667, 0.3333, 0.4375], ["N", 0.8333, 0.6667, 0.4375], ["N", 0.8333, 0.1667, 0.4375], ["Ga", 0.0, 0.5, 0.3939], ["Ga", 0.1667, 0.8333, 0.3939], ["Ga", 0.0, 0.0, 0.3939], ["Ga", 0.1667, 0.3333, 0.3939], ["Ga", 0.3333, 0.6667, 0.3939], ["Ga", 0.3333, 0.1667, 0.3939], ["Ga", 0.5, 0.5, 0.3939], ["Ga", 0.6667, 0.8333, 0.3939], ["Ga", 0.5, 0.0, 0.3939], ["Ga", 0.6667, 0.3333, 0.3939], ["Ga", 0.8333, 0.6667, 0.3939], ["Ga", 0.8333, 0.1667, 0.3939], ["N", 0.1667, 0.6667, 0.3796], ["N", 0.3333, 1.0, 0.3796], ["N", 0.1667, 0.1667, 0.3796], ["N", 0.3333, 0.5, 0.3796], ["N", 0.5, 0.8333, 0.3796], ["N", 0.5, 0.3333, 0.3796], ["N", 0.6667, 0.6667, 0.3796], ["N", 0.8333, 1.0, 0.3796], ["N", 0.6667, 0.1667, 0.3796], ["N", 0.8333, 0.5, 0.3796], ["N", 0.0, 0.8333, 0.3796], ["N", 1.0, 0.3333, 0.3796], ["H", 0.3333, 1.0, 0.3569], ["H", 0.1667, 0.1667, 0.3569], ["H", 0.3333, 0.5, 0.3569], ["H", 0.5, 0.8333, 0.3569], ["H", 0.6667, 0.6667, 0.3569], ["H", 0.6667, 0.1667, 0.3569], ["H", 0.8333, 0.5, 0.3569], ["H", 0.0, 0.8333, 0.3569], ["H", 1.0, 0.3333, 0.3569], ["Ga", 0.9994, 0.4952, 0.0003], ["Ga", 0.1643, 0.83, 0.9978], ["Ga", 0.0042, 0.0001, 0.0007], ["Ga", 0.1722, 0.3324, 0.9984], ["Ga", 0.3384, 0.6707, 0.0025], ["Ga", 0.3335, 0.1635, 0.0023], ["Ga", 0.5034, 0.4983, 0.9988], ["Ga", 0.6659, 0.8329, 0.0002], ["Ga", 0.5003, 0.9997, 0.0037], ["Ga", 0.6705, 0.336, 0.9994], ["Ga", 0.8349, 0.6681, 0.9997], ["Ga", 0.8378, 0.1643, 0.9989], ["N", 0.1669, 0.6642, 0.0136], ["N", 0.3294, 0.992, 0.0153], ["N", 0.1688, 0.1678, 0.015], ["N", 0.3371, 0.5014, 0.013], ["N", 0.5019, 0.834, 0.0169], ["N", 0.5026, 0.3339, 0.0148], ["N", 0.6666, 0.6664, 0.0138], ["N", 0.8345, 0.9977, 0.0138], ["N", 0.6716, 0.1676, 0.014], ["N", 0.8372, 0.5022, 0.0142], ["N", 0.002, 0.8323, 0.0142], ["N", 0.0047, 0.3316, 0.0138], ["Ga", 0.1662, 0.6668, 0.0575], ["Ga", 0.3318, 0.9981, 0.0583], ["Ga", 0.1667, 0.1672, 0.058], ["Ga", 0.3338, 0.4994, 0.0573], ["Ga", 0.5006, 0.8334, 0.0593], ["Ga", 0.5009, 0.334, 0.0578], ["Ga", 0.6665, 0.6665, 0.0574], ["Ga", 0.8333, 0.9999, 0.0575], ["Ga", 0.6683, 0.1677, 0.0577], ["Ga", 0.8338, 0.5005, 0.0576], ["Ga", 0.0005, 0.8331, 0.0575], ["Ga", 0.001, 0.333, 0.0574], ["N", 0.0, 0.5, 0.0722], ["N", 0.1667, 0.8333, 0.0722], ["N", 0.0, 0.0, 0.0722], ["N", 0.1667, 0.3333, 0.0722], ["N", 0.3333, 0.6667, 0.0722], ["N", 0.3333, 0.1667, 0.0722], ["N", 0.5, 0.5, 0.0722], ["N", 0.6667, 0.8333, 0.0722], ["N", 0.5, 0.0, 0.0722], ["N", 0.6667, 0.3333, 0.0722], ["N", 0.8333, 0.6667, 0.0722], ["N", 0.8333, 0.1667, 0.0722], ["Ga", 0.0, 0.5, 0.1158], ["Ga", 0.1667, 0.8333, 0.1158], ["Ga", 0.0, 0.0, 0.1158], ["Ga", 0.1667, 0.3333, 0.1158], ["Ga", 0.3333, 0.6667, 0.1158], ["Ga", 0.3333, 0.1667, 0.1158], ["Ga", 0.5, 0.5, 0.1158], ["Ga", 0.6667, 0.8333, 0.1158], ["Ga", 0.5, 0.0, 0.1158], ["Ga", 0.6667, 0.3333, 0.1158], ["Ga", 0.8333, 0.6667, 0.1158], ["Ga", 0.8333, 0.1667, 0.1158], ["N", 0.1667, 0.6667, 0.1301], ["N", 0.3333, 1.0, 0.1301], ["N", 0.1667, 0.1667, 0.1301], ["N", 0.3333, 0.5, 0.1301], ["N", 0.5, 0.8333, 0.1301], ["N", 0.5, 0.3333, 0.1301], ["N", 0.6667, 0.6667, 0.1301], ["N", 0.8333, 1.0, 0.1301], ["N", 0.6667, 0.1667, 0.1301], ["N", 0.8333, 0.5, 0.1301], ["N", 0.0, 0.8333, 0.1301], ["N", 1.0, 0.3333, 0.1301], ["Ga", 0.1667, 0.6667, 0.1737], ["Ga", 0.3333, 1.0, 0.1737], ["Ga", 0.1667, 0.1667, 0.1737], ["Ga", 0.3333, 0.5, 0.1737], ["Ga", 0.5, 0.8333, 0.1737], ["Ga", 0.5, 0.3333, 0.1737], ["Ga", 0.6667, 0.6667, 0.1737], ["Ga", 0.8333, 1.0, 0.1737], ["Ga", 0.6667, 0.1667, 0.1737], ["Ga", 0.8333, 0.5, 0.1737], ["Ga", 0.0, 0.8333, 0.1737], ["Ga", 1.0, 0.3333, 0.1737], ["N", 0.0, 0.5, 0.188], ["N", 0.1667, 0.8333, 0.188], ["N", 0.0, 0.0, 0.188], ["N", 0.1667, 0.3333, 0.188], ["N", 0.3333, 0.6667, 0.188], ["N", 0.3333, 0.1667, 0.188], ["N", 0.5, 0.5, 0.188], ["N", 0.6667, 0.8333, 0.188], ["N", 0.5, 0.0, 0.188], ["N", 0.6667, 0.3333, 0.188], ["N", 0.8333, 0.6667, 0.188], ["N", 0.8333, 0.1667, 0.188], ["Ga", 0.0, 0.5, 0.2316], ["Ga", 0.1667, 0.8333, 0.2316], ["Ga", 0.0, 0.0, 0.2316], ["Ga", 0.1667, 0.3333, 0.2316], ["Ga", 0.3333, 0.6667, 0.2316], ["Ga", 0.3333, 0.1667, 0.2316], ["Ga", 0.5, 0.5, 0.2316], ["Ga", 0.6667, 0.8333, 0.2316], ["Ga", 0.5, 0.0, 0.2316], ["Ga", 0.6667, 0.3333, 0.2316], ["Ga", 0.8333, 0.6667, 0.2316], ["Ga", 0.8333, 0.1667, 0.2316], ["N", 0.1667, 0.6667, 0.2458], ["N", 0.3333, 1.0, 0.2458], ["N", 0.1667, 0.1667, 0.2458], ["N", 0.3333, 0.5, 0.2458], ["N", 0.5, 0.8333, 0.2458], ["N", 0.5, 0.3333, 0.2458], ["N", 0.6667, 0.6667, 0.2458], ["N", 0.8333, 1.0, 0.2458], ["N", 0.6667, 0.1667, 0.2458], ["N", 0.8333, 0.5, 0.2458], ["N", 0.0, 0.8333, 0.2458], ["N", 1.0, 0.3333, 0.2458], ["H", 0.3333, 1.0, 0.2686], ["H", 0.1667, 0.1667, 0.2686], ["H", 0.3333, 0.5, 0.2686], ["H", 0.5, 0.8333, 0.2686], ["H", 0.6667, 0.6667, 0.2686], ["H", 0.6667, 0.1667, 0.2686], ["H", 0.8333, 0.5, 0.2686], ["H", 0.0, 0.8333, 0.2686], ["H", 1.0, 0.3333, 0.2686], ["O", 0.1621, 0.4907, 0.716], ["O", 0.5088, 0.9842, 0.6662], ["O", 0.6499, 0.2389, 0.7663], ["Hf", 0.5058, 0.3, 0.7464], ["O", 0.9402, 0.4237, 0.8588], ["Hf", 0.7538, 0.9008, 0.8248], ["O", 0.931, 0.9846, 0.9078], ["O", 0.5506, 0.8996, 0.8953], ["B", 0.6288, 0.6407, 0.8728], ["O", 0.609, 0.9522, 0.7313], ["O", 0.7749, 0.4274, 0.9045], ["O", 0.6693, 0.1395, 0.9135], ["B", 0.6232, 0.8836, 0.8719], ["O", 0.8748, 0.1818, 0.9582], ["B", 0.2634, 0.995, 0.6776], ["O", 0.4745, 0.6617, 0.7199], ["B", 0.3982, 0.4239, 0.7926], ["O", 0.5008, 0.9772, 0.9615], ["Hf", 0.2593, 0.6815, 0.8043], ["O", 0.6909, 0.5838, 0.8529], ["Hf", 0.076, 0.8751, 0.8266], ["O", 0.8184, 0.5404, 0.7664], ["N", 0.5319, 0.4593, 0.7777], ["O", 0.478, 0.4964, 0.6646], ["O", 0.8137, 0.6734, 0.6673], ["O", 0.1277, 0.7863, 0.9569], ["O", 0.4318, 0.0274, 0.9037], ["Hf", 0.5013, 0.8526, 0.6961], ["O", 0.3165, 0.8182, 0.7182], ["O", 0.3634, 0.7273, 0.9603], ["N", 0.644, 0.7703, 0.8634], ["O", 0.1921, 0.8513, 0.6678], ["O", 0.326, 0.6655, 0.6694], ["O", 0.0143, 0.7484, 0.8577], ["Hf", 0.9802, 0.2605, 0.7014], ["B", 0.4964, 0.1168, 0.834], ["Hf", 0.9807, 0.854, 0.9272], ["O", 0.3178, 0.0303, 0.7049], ["O", 0.8227, 0.675, 0.9589], ["O", 0.877, 0.05, 0.7138], ["B", 0.7821, 0.2848, 0.6753], ["O", 0.0176, 0.005, 0.9602], ["Hf", 0.1415, 0.2, 0.8269], ["O", 0.2684, 0.5301, 0.9122], ["O", 0.5101, 0.0512, 0.8127], ["O", 0.2738, 0.1001, 0.6606], ["Hf", 0.721, 0.5679, 0.8049], ["Hf", 0.1429, 0.4105, 0.7601], ["O", 0.3486, 0.138, 0.9634], ["B", 0.1486, 0.006, 0.7527], ["Hf", 0.8126, 0.526, 0.6946], ["Hf", 0.1348, 0.4772, 0.8761], ["O", 0.088, 0.5369, 0.7807], ["N", 0.3353, 0.5116, 0.7838], ["B", 0.555, 0.0228, 0.902], ["B", 0.4994, 0.8491, 0.9588], ["O", 0.5092, 0.4899, 0.9571], ["N", 0.3693, 0.357, 0.7236], ["Hf", 0.6885, 0.5217, 0.9304], ["Hf", 0.8472, 0.3772, 0.7772], ["O", 0.1171, 0.2311, 0.7295], ["Hf", 0.9563, 0.7461, 0.7536], ["Hf", 0.5656, 0.0182, 0.7696], ["O", 0.1503, 0.341, 0.6696], ["Hf", 0.3477, 0.485, 0.6936], ["Hf", 0.1663, 0.6449, 0.9373], ["Hf", 0.3558, 0.4122, 0.9249], ["N", 0.1645, 0.8923, 0.7451], ["O", 0.0713, 0.6053, 0.8998], ["O", 0.0148, 0.9743, 0.7612], ["O", 0.2128, 0.227, 0.9052], ["O", 0.1992, 0.325, 0.9574], ["O", 0.0818, 0.234, 0.7867], ["O", 0.6562, 0.8351, 0.6689], ["O", 0.747, 0.0064, 0.7859], ["O", 0.0096, 0.4851, 0.9582], ["O", 0.4492, 0.7959, 0.7818], ["B", 0.8663, 0.3766, 0.8325], ["O", 0.8437, 0.3442, 0.7016], ["O", 0.2463, 0.6162, 0.8442], ["O", 0.1377, 0.3225, 0.855], ["O", 0.2071, 0.8245, 0.8086], ["O", 0.7082, 0.3404, 0.6627], ["O", 0.6433, 0.4148, 0.7176], ["O", 0.8406, 0.6802, 0.9039], ["O", 0.6627, 0.7277, 0.7972], ["O", 0.6144, 0.8379, 0.9611], ["O", 0.4642, 0.2909, 0.9134], ["O", 0.6814, 0.9928, 0.8512], ["Hf", 0.8272, 0.8659, 0.6907], ["O", 0.5612, 0.5599, 0.8985], ["Hf", 0.0242, 0.1598, 0.93], ["Hf", 0.8639, 0.5626, 0.8696], ["N", 0.6843, 0.34, 0.9575], ["O", 0.8277, 0.1971, 0.6643], ["O", 0.8194, 0.7469, 0.7255], ["O", 0.3375, 0.3165, 0.8118], ["O", 0.4768, 0.1781, 0.8554], ["Hf", 0.8405, 0.3153, 0.9302], ["B", 0.2462, 0.2437, 0.7333], ["B", 0.3041, 0.943, 0.73], ["O", 0.9139, 0.752, 0.7988], ["O", 0.9895, 0.6318, 0.7193], ["O", 0.2032, 0.0694, 0.8469], ["O", 0.2566, 0.1472, 0.752], ["N", 0.9301, 0.2823, 0.7485], ["N", 0.7974, 0.4515, 0.8235], ["Hf", 0.1565, 0.6609, 0.6946], ["O", 0.9996, 0.5511, 0.6648], ["O", 0.9607, 0.9951, 0.8249], ["Hf", 0.9171, 0.0946, 0.7602], ["O", 0.9782, 0.9774, 0.6651], ["Hf", 0.506, 0.1688, 0.9403], ["Hf", 0.514, 0.6624, 0.7648], ["Hf", 0.3031, 0.1145, 0.8875], ["O", 0.9925, 0.3058, 0.9078], ["O", 0.8708, 0.2831, 0.8136], ["O", 0.4185, 0.035, 0.7494], ["O", 0.161, 0.9463, 0.9061]]}, "definitions": "The barrier for holes is the channel's valence edge less the insulator's, and that for electrons is the insulator's conduction edge less the channel's. By our own rule, the glass's valence edge passes over one filled level for every 20 anions, which in oxides usually puts it 0.2 to 0.7 eV under the highest, and with nitrogen can put it further. Its conduction edge passes over up to as many empty levels that are spread over fewer than ten atoms.", "run_times": ["r²SCAN and HSE06 on the channel's crystal (4 atoms): 11 s on 16 vCPUs (Intel Xeon).", "melt, quench and vibrations of the glass with PET-MAD, 6 runs (110 atoms): 1,158 to 2,225 s each on 4 vCPUs (AMD EPYC, Intel Xeon).", "r²SCAN relaxation of the glass in the DFT code, 6 runs (110 atoms): 190 to 702 s each on 16 vCPUs (AMD EPYC, Intel Xeon).", "levels of the glass in the DFT code, once with HSE06 and twice with dielectric-dependent PBE0, 6 runs (110 atoms): 440 to 835 s each on 16 vCPUs (AMD EPYC, Intel Xeon).", "melt and quench of the insulator on the channel with PET-MAD, 10 runs (287 atoms): 635 to 1,714 s each on 16 vCPUs (AMD EPYC, Intel Xeon).", "r²SCAN relaxation of the stack in the DFT code, 10 runs (377 atoms): 452 to 825 s each on 16 vCPUs (AMD EPYC, Intel Xeon)."]}